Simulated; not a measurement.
{"title": "Selective deposition: binding and first reactions of hexyne [3-hexyne] on bare Mo(110)", "notation": "A star marks what is bound to the surface.", "series": [{"series": "Selective deposition: hexyne [3-hexyne] on each surface", "what_changes": "the surface"}, {"series": "Selective deposition: each inhibitor on bare Mo(110)", "what_changes": "the inhibitor"}], "method": {"slab": "The slab was cut from the bulk crystal, with 4 atomic layers. The lowest 2 are held at the bulk's places. For this record DFT relaxed all but the 32 held atoms of the slab's 64 (Mo₆₄), in a periodic cell of 10.89 by 10.89 Å at 109° (1.12 nm²) that is 30 Å high.", "dft": "Plane-wave PAW DFT, with a cutoff of 510 eV (around which the plane waves fade out), a 3×3 mesh of k-points centred on Γ, Gaussian smearing of 0.2 eV and a dipole correction. Each gas is one molecule in a box, at the same cutoff. Structures were converged on r²SCAN+rVV10's own forces, to 0.03 eV/Å unless a doubt says otherwise, by our optimiser, in which a learned potential only chooses the next point. Each energy is then a single point with a search for lower electronic states, magnetic ones included. The values in optB88-vdW, rev-vdW-DF2 and RPBE are such single points on r²SCAN+rVV10's structures, and not those methods' own minima or saddles. RPBE has no dispersion term, so can put a state that dispersion binds, as it does a large adsorbed molecule, far too high.", "search_for_poses": "Poses of the whole molecule were proposed by the learned potential PET-MAD-S 1.6.0 and another learned potential, from 240 starts and by brief heating. DFT relaxed 4 of the lowest. The bound state is the lowest that stayed whole, of those and of the reactions' own starts, and a lower one may exist.", "search_for_reactions": "The sorts of reaction were chosen by rule, from the molecule's groups and the face's sites. Each was searched with the potential PET-MAD (PET-MAD-S 1.6, learned from r²SCAN without spin), with D3(BJ) added, from many docked starts at a few sites of each kind and from the lowest poses, by climbing from half-made bonds and by driving them. DFT followed the likeliest paths of the likeliest sorts, going by their tops and by how firmly their products are held. A product is its own path's, and a lower one may lie at another site. A saddle has a negative curvature in DFT, and was followed down on both sides. No barrier was searched for between the gas, the bound state and a path's own start. A lower path, or another reaction altogether, may exist.", "warnings": "The optimiser's points go through the program's interface for dynamics, which can warn of a trajectory's energy whenever the search jumps to an unrelated structure. A real change of electronic state at a given structure shows against its single point, and is then listed as a doubt.", "states": "All of these are r²SCAN+rVV10's, unless a key names another method. An atom's number is its place in the cell, and a bonded neighbour is any atom within about 1.3 times the sum of the covalent radii, which at a saddle can be a mere contact. Energies count from the surface before the step, with any arriving gas far away. An imaginary wavenumber is from DFT's curvature along a direction that the optimiser's model gave, so its size is a lower limit. Where a molecule has no bound empty level, its LUMO is a state of its box. A d band's centre is taken from 10 eV below the Fermi level to 5 eV above. The dipole is the whole cell's, and is positive where its positive end is on top. Lists of vibrations hold the other atoms still, and so can give a smaller imaginary one. Positions are those of the molecule and the atoms that hold it, with the vacuum along +z."}, "known_errors": ["This method's transition states missed our check against measurements: r²SCAN+rVV10 put 18 of 19, mostly of small molecules on silicon and metals, lower against the gas than experiments do, and was off by 0.38 eV on average (76% of their mean size, or 3.7 decades in a rate at 250 °C), and rev-vdW-DF2 by 0.30 eV (59%). A second check judged r²SCAN+rVV10's mean errors by pass marks that we fixed beforehand. Its measurements are mostly of small molecules, and its desorptions mostly of weakly bound ones, near 200 K. The 55 free-energy barriers to desorption from metals were 22% off, mostly too high, which passes, but is no better than guessing one value for all (rev-vdW-DF2 was 30% off, mostly too low, and misses). Without Au and Ag r²SCAN+rVV10's error is 32%, which would miss. The 31 on bare oxides and graphite were 18% off, which passes (rev-vdW-DF2 was 29% off, and misses). The 20 prefactors of desorption were 1.5 decades off, mostly too high, which only just passes, but is no better than guessing one value for all. The 16 free-energy barriers to a first reaction on metals were 26% off, mostly too low, which misses (rev-vdW-DF2 was 26% off, mostly too low, and misses). The 14 free-energy barriers to a layer's decomposition on metals were 51% off, mostly too high, which misses, and is no better than guessing one value for all (rev-vdW-DF2 was 50% off, and misses). The worst was four times too high, in a perfect layer that left its fragments no free site, and 3 more layers gave no value. The 10 chances that a precursor reacts at a collision were 4.2 decades off, too high in 8, which misses, and is no better than guessing one value for all (rev-vdW-DF2 was 4.0 decades off, too high in 8, and misses). About half of those references are our estimates from the dose that saturates a face, whereas the calculation is for its best site. The 12 chances that H₂ or CH₄ reacts at a collision with a metal were 1.6 decades off, too high in 12, which passes (rev-vdW-DF2 was 1.0 decades off, too high in 10, and passes). The 43 full layers' densities were 27% off, which misses. On metals the outcome was right for 42 of 43 molecules that react on heating, and 18 of 27 that leave whole, which misses. Another 5 of its slowest cases hadn't ended. No rate was checked for a precursor of Mo, Ru or Hf, on a native oxide, or for any precursor on a layer.", "In r²SCAN+rVV10, 39 bound states moved by 0.02 eV on average (1% of the binding), and by 0.2 eV at most. The tops of 34 fastest reactions moved by 0.11 eV (11% of the barrier): four were lower by 0.1 to 0.5 eV, and three were higher, the worst by 0.8 and 1.2 eV. Once a slower reaction's top fell by 0.5 eV, which made it the fastest. Both searches share their potentials and their rules for sites, so they can miss the same path.", "Outside the rates, energies are electronic ones, extrapolated to no smearing, with no zero-point, thermal or entropy terms and no spin–orbit coupling. They hold for this slab and coverage, and the slab's size wasn't varied for this case.", "The face is one ideal slab, without steps, defects or impurities other than any that its description names, and it carries one such molecule in each cell.", "These are calculated steps on ideal slabs, and no forecast of whether or where a film grows, even where the methods agree. A rule that we built on such steps called 22 of 50 published cases of selective deposition rightly (44%), where always saying “no selectivity” gets 25."], "binding": {"value": {"quantity": "adsorption energy, which is negative where it binds. With its sign turned it's the barrier to desorption, if none lies in the way of adsorption", "eV": {"r²SCAN+rVV10": -4.51, "optB88-vdW": -4.0, "rev-vdW-DF2": -4.14, "RPBE": -2.6}, "agreement": "The slab's 3 methods with dispersion agree on the sign, and span 0.51 eV, or 11% of r²SCAN+rVV10's value. RPBE, without dispersion, has the same sign as r²SCAN+rVV10."}, "relaxed_poses_above_the_lowest_in_r²SCAN+rVV10_eV": "0.00, 0.08, 0.33, 0.42. These are the relaxations' own energies, before any search for a lower magnetic state.", "held_by": "6 bonds between its C and the face's Mo", "shortest_distances_Å": {"its C to the face's Mo": 2.14}, "its_most_stretched_bond": "C–C, by 17%", "states": {"the surface alone": {"bonded_neighbours_Å": {"Mo50": "10 Mo at 2.65 to 3.15", "Mo53": "10 Mo at 2.65 to 3.14"}, "bader_charges_e": {"Mo50": -0.07, "Mo53": -0.07}, "work_function_eV": 4.74, "d_band_centres_from_the_fermi_level_eV": {"Mo50": -0.34, "Mo53": -0.34}, "dipole_e_Å": 0.08}, "the free molecule": {"bonded_neighbours_Å": {"C65": "H73 1.09, H71 1.09, H72 1.09, C66 1.53", "C67": "C68 1.21, C66 1.45", "C68": "C67 1.21, C69 1.45"}, "bader_charges_e": {"C65": 0.06, "C67": -0.21, "C68": -0.21}, "homo_lumo_gap_eV": {"r²SCAN+rVV10": 5.93}}, "the bound molecule": {"bonded_neighbours_Å": {"Mo50": "C67 2.14, 10 Mo at 2.71 to 3.15", "Mo53": "C68 2.14, 10 Mo at 2.70 to 3.15", "C65": "H71 1.09, H72 1.09, H73 1.09, C66 1.52", "C67": "C68 1.41, C66 1.51, Mo50 2.14, Mo49 2.31, Mo54 2.32", "C68": "C67 1.41, C69 1.51, Mo53 2.14, Mo54 2.31, Mo49 2.32"}, "bader_charges_e": {"Mo50": 0.3, "Mo53": 0.3, "C65": 0.04, "C67": -0.62, "C68": -0.62, "sum over the atoms from the gas": -1.14}, "work_function_eV": 3.93, "dipole_e_Å": 0.57}}, "vibrations": {"method": "r²SCAN+rVV10, harmonic, with imaginary wavenumbers written as negative", "moving_atoms": "C6H10", "zero_point_energy_less_the_reactants_eV": -0.03, "wavenumbers_per_cm": [3102, 3102, 3083, 3082, 3022, 3020, 3007, 3007, 2719, 2714, 1488, 1479, 1478, 1477, 1448, 1445, 1388, 1384, 1341, 1323, 1318, 1262, 1256, 1109, 1064, 1063, 1062, 1053, 987, 914, 802, 800, 745, 681, 540, 444, 359, 279, 260, 234, 220, 200, 178, 133, 101, 81, 76, 59]}, "positions_Å": "Mo49 3.61 5.12 12.64; Mo50 2.71 7.71 12.67; Mo53 6.37 5.12 12.67; Mo54 5.46 7.72 12.64; C65 4.03 8.28 16.26; C66 3.21 7.37 15.35; C67 3.96 6.82 14.16; C68 5.12 6.01 14.16; C69 5.87 5.46 15.34; C70 5.06 4.55 16.25; H71 4.82 7.72 16.76; H72 3.39 8.74 17.02; H73 4.50 9.08 15.67; H74 2.33 7.96 14.97; H75 2.75 6.55 15.90; H76 6.75 4.88 14.96; H77 6.34 6.29 15.90; H78 4.27 5.11 16.76; H79 5.70 4.09 17.01; H80 4.59 3.76 15.67"}, "reactions": [{"sort": "scission of one of its C–H bonds", "equation": "hexyne → C₆H₉* + H*, by C–H scission", "reacting_bonds": {"where_the_path's_search_began": "at a C bonded to two C and two H, over one Mo atom", "bonds_to_break": ["C66–H74"], "pairs_that_the_search_drew_together": ["H74–Mo50", "C66–Mo50"]}, "outcome": "One saddle was found on the path. The product has a lower form, which a learned potential found and DFT relaxed, and the way to it wasn't calculated. The reaction energy is that form's.", "values": [{"quantity": "barrier, from the bound molecule to the highest saddle", "eV": {"r²SCAN+rVV10": 0.53, "optB88-vdW": 0.54, "rev-vdW-DF2": 0.49, "RPBE": 0.54}, "agreement": "The slab's 3 methods with dispersion span 0.05 eV, or 9% of r²SCAN+rVV10's value."}, {"quantity": "energy of the highest saddle, from the reactants apart", "eV": {"r²SCAN+rVV10": -3.98, "optB88-vdW": -3.46, "rev-vdW-DF2": -3.65, "RPBE": -2.06}, "agreement": "The slab's 3 methods with dispersion agree on the sign, and span 0.52 eV, or 13% of r²SCAN+rVV10's value. RPBE, without dispersion, has the same sign as r²SCAN+rVV10."}, {"quantity": "reaction energy with all the products on the surface, from the reactants apart", "eV": {"r²SCAN+rVV10": -4.54, "optB88-vdW": -4.0, "rev-vdW-DF2": -4.16, "RPBE": -2.57}, "agreement": "The slab's 3 methods with dispersion agree on the sign, and span 0.54 eV, or 12% of r²SCAN+rVV10's value. RPBE, without dispersion, has the same sign as r²SCAN+rVV10."}], "notes": ["In the potential, 3 of the 31 paths that were found reached the product with no saddle."], "states": [{"state": "the path's start", "is": "a minimum", "energy_eV": -4.51, "lengths_Å": {"C66–H74": 1.12, "H74–Mo50": 2.33, "C66–Mo50": 2.74}, "bonded_neighbours_Å": {"Mo50": "C67 2.14, 10 Mo at 2.70 to 3.15", "C66": "H75 1.09, H74 1.12, C67 1.51, C65 1.52", "H74": "C66 1.12"}, "bader_charges_e": {"Mo50": 0.3, "C66": 0.04, "H74": -0.04, "sum over the atoms from the gas": -1.15}, "work_function_eV": 3.93, "dipole_e_Å": 0.57, "other_bonds_since_the_reactants": "Mo49–C67, Mo49–C68, Mo50–C67, Mo53–C68, Mo54–C67 and Mo54–C68 formed"}, {"state": "the saddle", "is": "a saddle", "energy_eV": -3.98, "lengths_Å": {"C66–H74": 1.64, "H74–Mo50": 1.8, "C66–Mo50": 2.36}, "imaginary_wavenumber_per_cm": 948, "bonded_neighbours_Å": {"Mo50": "H74 1.80, C67 2.11, C66 2.36, 10 Mo at 2.70 to 3.18", "C66": "H75 1.09, C67 1.44, C65 1.51, Mo50 2.36", "H74": "Mo50 1.80"}, "bader_charges_e": {"Mo50": 0.43, "C66": -0.07, "H74": -0.22, "sum over the atoms from the gas": -1.34}, "work_function_eV": 3.96, "dipole_e_Å": 0.55, "other_bonds_since_the_reactants": "Mo49–C67, Mo49–C68, Mo50–C67, Mo53–C68, Mo54–C67 and Mo54–C68 formed"}, {"state": "the path's end", "is": "a minimum", "energy_eV": -4.41, "lengths_Å": {"C66–H74": 2.55, "H74–Mo50": 1.9, "C66–Mo50": 2.28}, "bonded_neighbours_Å": {"Mo50": "H74 1.90, C67 2.14, C66 2.28, 10 Mo at 2.73 to 3.23", "C66": "H75 1.09, C67 1.42, C65 1.51, Mo50 2.28", "H74": "Mo50 1.90, Mo51 1.99, Mo62 2.01"}, "bader_charges_e": {"Mo50": 0.55, "C66": -0.13, "H74": -0.46, "sum over the atoms from the gas": -1.67}, "work_function_eV": 4.11, "dipole_e_Å": 0.46, "other_bonds_since_the_reactants": "Mo49–C67, Mo49–C68, Mo50–C67, Mo51–H74, Mo53–C68, Mo54–C67, Mo54–C68 and Mo62–H74 formed"}, {"state": "the settled product", "bonded_neighbours_Å": {"Mo50": "C67 2.12, C66 2.27, 10 Mo at 2.70 to 3.15", "C66": "H75 1.09, C67 1.44, C65 1.51, Mo50 2.27", "H74": "Mo63 1.92, Mo51 2.04, Mo62 2.04"}, "bader_charges_e": {"Mo50": 0.43, "C66": -0.15, "H74": -0.49}, "work_function_eV": 4.16, "dipole_e_Å": 0.42}], "vibrations_at_its_top": {"method": "r²SCAN+rVV10, harmonic, with imaginary wavenumbers written as negative", "moving_atoms": "C6H10", "zero_point_energy_less_the_reactants_eV": -0.2, "wavenumbers_per_cm": [3098, 3089, 3080, 3078, 3053, 3008, 3005, 2986, 2905, 1736, 1483, 1478, 1469, 1463, 1447, 1394, 1385, 1378, 1318, 1299, 1259, 1113, 1091, 1070, 1059, 1051, 994, 947, 916, 811, 782, 708, 545, 517, 432, 352, 338, 276, 240, 235, 211, 196, 131, 113, 94, 81, 69, -948]}, "positions_Å": {"the saddle": "Mo49 3.61 5.12 12.64; Mo50 2.71 7.75 12.69; Mo53 6.36 5.14 12.66; Mo54 5.48 7.71 12.63; C65 3.67 8.59 15.94; C66 3.07 7.55 15.02; C67 3.92 6.80 14.14; C68 5.12 6.03 14.19; C69 5.73 5.59 15.50; C70 4.78 4.74 16.34; H71 4.10 8.10 16.81; H72 2.91 9.30 16.29; H73 4.46 9.15 15.43; H74 2.15 8.61 14.17; H75 2.24 7.00 15.46; H76 6.65 5.02 15.30; H77 6.05 6.48 16.05; H78 3.87 5.29 16.59; H79 5.26 4.43 17.27; H80 4.49 3.84 15.79", "the settled product": "Mo49 3.63 5.12 12.64; Mo50 2.71 7.73 12.67; Mo51 1.81 10.28 12.62; Mo53 6.37 5.13 12.67; Mo54 5.47 7.71 12.63; Mo62 0.00 7.70 12.62; Mo63 -0.93 10.29 12.60; C65 3.48 8.69 15.79; C66 3.01 7.55 14.91; C67 3.94 6.80 14.12; C68 5.12 6.02 14.19; C69 5.72 5.60 15.51; C70 4.76 4.75 16.35; H71 3.80 8.32 16.78; H72 2.68 9.42 15.96; H73 4.33 9.21 15.34; H74 0.34 9.39 13.72; H75 2.18 6.98 15.34; H76 6.65 5.03 15.34; H77 6.03 6.50 16.06; H78 3.85 5.31 16.57; H79 5.22 4.45 17.29; H80 4.47 3.85 15.80"}}], "rates": {"about": "Rates are by transition-state theory, from each named method's energies on r²SCAN+rVV10's structures, with a value for each temperature. The spread is the range of the methods' logarithms. rev-vdW-DF2 and optB88-vdW are close kin, so their agreement shows little. Gases are ideal, with their translation, rigid rotation, symmetry number and spin. Calculated vibrations are r²SCAN+rVV10's harmonic ones, of the whole molecule and of the surface's light atoms that it engages. A small imaginary one counts as real, and any under 50 cm⁻¹ is raised to that. Every site is taken to cover 0.2 nm², to match the calculated one, to ignore its neighbours and to trap each molecule that strikes it while it's empty. Desorption follows from that by detailed balance. “At once” marks a constant over kT/h, about 10¹³ s⁻¹, where this theory fails and no spread is given. A reaction's rate is how fast an unreacted site is converted for good, if that were its only reaction. A product can fall back until its by-product leaves, or until a further step uses it up, which is assumed to take a second. Only the time that a site spends unreacted is counted, so a rate can exceed that step's. An H atom that splits off an arriving molecule on a metal is assumed not to return. The rate includes the wait for a molecule, so it can't exceed the collisions, and methods that all reach that limit may still differ on the barrier. Tunnelling, other conformers and a weakly bound molecule's free gliding are left out, so the spread isn't the whole error. These are single steps on an ideal face, and not rates of growth.", "celsius": [150, 250, 350, 450], "gas_pressure_Pa": 10, "log10_collisions_with_a_site_per_second": [4.5, 4.4, 4.4, 4.3], "the_whole_molecule": {"vibrations": "calculated", "entropy_of_adsorption_J_per_mol_K_at_250_C_and_1_bar": -205, "desorption": {"log10_prefactor_per_second_at_250_C": 18.9, "arrhenius_activation_energy_eV_at_250_C": {"r²SCAN+rVV10": 4.51, "rev-vdW-DF2": 4.13, "optB88-vdW": 3.99}, "log10_rate_constant_per_second": {"r²SCAN+rVV10": [-34.8, -24.5, -17.6, -12.6], "rev-vdW-DF2": [-30.3, -20.9, -14.5, -10.0], "optB88-vdW": [-28.7, -19.6, -13.4, -9.0], "spread": [6.1, 4.9, 4.2, 3.6]}}, "log10_share_of_sites_taken_if_it_did_not_react": {"r²SCAN+rVV10": [0.0, 0.0, 0.0, 0.0], "rev-vdW-DF2": [0.0, 0.0, 0.0, 0.0], "optB88-vdW": [0.0, 0.0, 0.0, 0.0], "spread": [0.0, 0.0, 0.0, 0.0]}}, "reactions": [{"equation": "hexyne → C₆H₉* + H*, by C–H scission", "note": "By r²SCAN+rVV10 at 150 °C its H could return within a second, so its rate holds only if that H is carried off.", "vibrations": "calculated", "over_its_transition_state_from_the_bound_molecule": {"log10_prefactor_per_second_at_250_C": 13.2, "arrhenius_activation_energy_eV_at_250_C": {"r²SCAN+rVV10": 0.41, "rev-vdW-DF2": 0.37, "optB88-vdW": 0.42}, "log10_rate_constant_per_second": {"r²SCAN+rVV10": [8.3, 9.2, 9.9, 10.4], "rev-vdW-DF2": [8.8, 9.6, 10.2, 10.6], "optB88-vdW": [8.2, 9.1, 9.8, 10.3], "spread": [0.6, 0.5, 0.4, 0.3]}}, "log10_reverse_rate_constant_per_second": {"r²SCAN+rVV10": [6.3, 7.6, 8.5, 9.1], "rev-vdW-DF2": [6.8, 8.0, 8.9, 9.5], "optB88-vdW": [6.5, 7.8, 8.7, 9.3], "spread": [0.5, 0.4, 0.4, 0.4]}, "log10_chance_that_a_colliding_molecule_reacts_before_it_leaves": {"r²SCAN+rVV10": [0.0, 0.0, 0.0, 0.0], "rev-vdW-DF2": [0.0, 0.0, 0.0, 0.0], "optB88-vdW": [0.0, 0.0, 0.0, 0.0], "spread": [0.0, 0.0, 0.0, 0.0]}, "log10_rate_per_site_per_second": {"r²SCAN+rVV10": [4.5, 4.4, 4.4, 4.3], "rev-vdW-DF2": [4.5, 4.4, 4.4, 4.3], "optB88-vdW": [4.5, 4.4, 4.4, 4.3], "spread": [0.0, 0.0, 0.0, 0.0]}}]}, "run_times": ["placing of the adsorbate's starts, by geometry alone: 3 s on 4 vCPUs (AMD EPYC).", "relaxations with a learned potential, and not DFT, 2 runs (80 atoms): 2 to 38 s each on one shared H100.", "anneals by molecular dynamics, and relaxations with a learned potential, and not DFT, 2 runs (80 atoms): 42 to 51 s each on one shared H100.", "search for poses with the learned potential PET-MAD-S 1.6.0 and D3 (80 atoms): 944 s on 16 vCPUs (AMD EPYC).", "r²SCAN+rVV10 relaxation, with the learned potential PET-MAD choosing the steps, 6 runs (64 to 80 atoms): 107 to 212 s each on 16 vCPUs (AMD EPYC).", "r²SCAN+rVV10 single point, with a search for lower electronic states, 6 runs (64 to 80 atoms): 547 to 800 s each on 16 vCPUs (AMD EPYC).", "r²SCAN+rVV10 relaxation of a molecule in the DFT code, with the learned potential PET-MAD choosing the steps (16 atoms): 26 s on 8 vCPUs (AMD EPYC).", "r²SCAN+rVV10 single point of a molecule in the DFT code, with a search for lower electronic states (16 atoms): 24 s on 8 vCPUs (AMD EPYC).", "search for the step's paths with the learned potential PET-MAD and D3(BJ) (80 atoms): 3,227 s on 16 vCPUs (AMD EPYC).", "r²SCAN+rVV10 search for saddles and their ends in the DFT code, with the learned potential PET-MAD choosing the steps (80 atoms): 2,745 s on 16 vCPUs (AMD EPYC).", "rev-vdW-DF2 single point, with a search for lower electronic states, 3 runs (64 to 80 atoms): 302 to 388 s each on 16 vCPUs (AMD EPYC).", "optB88-vdW single point, with a search for lower electronic states, 3 runs (64 to 80 atoms): 300 to 403 s each on 16 vCPUs (AMD EPYC).", "RPBE single point, with a search for lower electronic states, 3 runs (64 to 80 atoms): 295 to 334 s each on 16 vCPUs (AMD EPYC).", "rev-vdW-DF2 single point of a molecule in the DFT code, with a search for lower electronic states (16 atoms): 23 s on 8 vCPUs (AMD EPYC).", "optB88-vdW single point of a molecule in the DFT code, with a search for lower electronic states (16 atoms): 21 s on 8 vCPUs (AMD EPYC).", "RPBE single point of a molecule in the DFT code, with a search for lower electronic states (16 atoms): 11 s on 8 vCPUs (AMD EPYC).", "rev-vdW-DF2 single points on 3 structures in the DFT code, with a search for lower electronic states (80 atoms): 1,158 s on 16 vCPUs (AMD EPYC).", "optB88-vdW single points on 3 structures in the DFT code, with a search for lower electronic states (80 atoms): 892 s on 16 vCPUs (AMD EPYC).", "RPBE single points on 3 structures in the DFT code, with a search for lower electronic states (80 atoms): 1,104 s on 16 vCPUs (AMD EPYC).", "r²SCAN+rVV10 force constants by finite differences in the DFT code, 6 runs (80 atoms): 2,012 to 3,225 s each on 16 vCPUs (AMD EPYC).", "r²SCAN+rVV10 force constants by finite differences in the DFT code (16 atoms): 395 s on 8 vCPUs (AMD EPYC)."]}